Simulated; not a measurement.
{"material": "I4/mmm TiAl₃(101) on Fm-3m Co₂MnSi(211)", "family": "joints between two conductors", "design": {"substrate": "Co2MnSi", "film": "TiAl3", "fit": 1}, "method": "One abrupt interface between two stoichiometric slabs in vacuum, at 0 K, with the film strained to the substrate. Indices are on the axes of each space group's standard setting. Each crystal was relaxed beforehand in r²SCAN+rVV10 in VASP. The learned potential PET-MAD ranked its faces and endings, and with D3 chose the arrangement, and but for magnetic metals and some other magnets set the film's thinning and inner displacements and each slab's far face, which DFT holds as they are. r²SCAN+rVV10 in our DFT code (PAW, 480 eV, dipole correction) relaxed up to 6 Å on each side of the interface, and the same atoms of each slab alone, for up to three pairs of endings. The values are those of the pair with the highest work of separation less the cost of its two cuts, which is the potential's less what the bare slabs gain in DFT.", "check_against_measurements": {"summary": "The works were compared with published values for 30 pairs. The 6 pairs of solid elements, whose values rest on estimated surface energies, were 0.27 J/m² off (root mean square), but the 24 of a metal on a carbide, nitride or boride, mostly measured as liquid drops and then raised by 28% (the median by which the solid metals' calculated surface energies exceed their liquids' measured surface tensions), were 1.3 J/m² too high on average, and their differences hardly beat predicting none (1.15 against 1.26 J/m²). The work functions of 41 faces, nearly all of elements, were 0.31 eV off, and 0.11 eV too low on average. Works between other compounds, and the distance, are unchecked. About a fifth of the library was added after this comparison: most of its magnets, ordered alloys and semimetals, every crystal of over 24 atoms, and those with Pr, Nd or a noble gas.", "properties": {"work of separation": {"bar": "missed, with an error in a change of 1.18 J/m², against a bar of 0.45 and 1.44 for predicting no change", "least_change_taken_as_resolved": "1.45 J/m²"}, "contact potential": {"bar": "missed, with an error in a change of 0.41 eV, against a bar of 0.30 and 0.82 for predicting no change", "least_change_taken_as_resolved": "0.45 eV"}}}, "warnings": ["Nothing tests how far the two crystals would react in time, or whether this interface could be grown. Other faces, endings or oxygen contents can give very different values."], "substrate": {"formula": "Co2MnSi", "space_group": "Fm-3m", "lattice_lengths_A": [5.573, 5.573, 5.573], "face": "(211)", "cells_in_the_ending": 1, "outer_planes_before_relaxing": "Co₂MnSi, Co₂MnSi at 1.1 Å, Co₂MnSi at 2.3 Å", "on_the_relaxed_bare_face": "each element's outermost atom lies at a depth of 0.0 Å for Mn, 0.0 Å for Co and 0.3 Å for Si", "bare_work_function_eV": 4.27}, "film": {"formula": "TiAl3", "space_group": "I4/mmm", "lattice_lengths_A": [3.816, 3.816, 8.548], "face": "(101)", "cells_in_the_ending": 1, "outer_planes_before_relaxing": "Al, Ti at 0.9 Å, Al at 1.7 Å, Al at 2.6 Å", "on_the_relaxed_bare_face": "each element's outermost atom lies at a depth of 0.0 Å for Al and 0.7 Å for Ti", "note": "The lattice lengths are the unstrained crystal's, and the bare levels the strained film's.", "bare_work_function_eV": 4.39}, "fit": "2 cells of TiAl₃(101) on 1 of Co₂MnSi(211), with [010] along [01-1], in 38.0 Å² and 76 atoms; the film is strained by +3.3% and +3.1% in the plane and −1.6% along its normal", "values": {"work_of_separation_J_per_m2": 4.02, "shortest_distance_across_A": 2.25, "contact_potential_eV": 0.13}, "standard_errors": {}, "definitions": {"work_of_separation_J_per_m2": "The energy to part the interface into two relaxed slabs, with the film still strained.", "shortest_distance_across_A": "The shortest distance between an atom of the substrate and one of the film.", "contact_potential_eV": "The film's work function less the substrate's, on the bare faces that join."}, "search": ["the learned potential PET-MAD, with D3's dispersion, relaxed 32 placings of 2 pairs of endings, and has a work of separation of 4.17 J/m² for this one", "Co₂MnSi ends, before relaxing and in one cell of its face, in Co₂MnSi, Co₂MnSi at 1.1 Å, Co₂MnSi at 2.3 Å", "TiAl₃ ends, before relaxing and in one cell of its face, in Al, Ti at 0.9 Å, Al at 1.7 Å, Al at 2.6 Å", "the potential has no spin, and was given Ni in place of Co", "in the search, ferromagnetic Co₂MnSi kept its bulk's structure throughout"], "other_endings": ["in the same DFT with TiAl₃ ending in Al, Al at 0.9 Å, Ti at 1.7 Å, Al at 2.6 Å, which ranks 0.51 J/m² behind: contact potential −0.05 eV and work of separation 3.52 J/m², with a bare work function of 4.21 eV for TiAl₃ and Al–Co nearest across (its joined cell's furthest atom, of Al, moved 0.65 Å)"], "bonding": "shortest distance across 2.25 Å (Al–Co, the film's atom first); contacts within 1.17 times their covalent radii and 0.7 Å of both atoms' shortest: Al–Co 10.5 per nm² at 2.25–2.46 Å, Ti–Co 2.6 per nm² at 2.39 Å, Al–Si 2.6 per nm² at 2.42 Å, Al–Mn 10.5 per nm² at 2.73–2.80 Å, Ti–Si 5.3 per nm² at 2.74–2.90 Å, Ti–Mn 5.3 per nm² at 2.91–2.92 Å", "structure": {"cell_A": [[3.941, 0.0, 0.0], [0.0, 9.653, 0.0], [0.0, 0.0, 38.4]], "symbols": "Co Co Mn Si Co Co Mn Si Co Co Mn Si Co Co Mn Si Co Co Mn Si Co Co Mn Si Co Co Mn Si Co Co Mn Si Co Co Mn Si Co Co Mn Si Co Co Mn Si Al Al Ti Al Al Al Ti Al Al Al Ti Al Al Al Ti Al Al Al Ti Al Al Al Ti Al Al Al Ti Al Al Al Ti Al", "substrate_atoms": 44, "positions_from_the_learned_potential_A": [[0.0, 0.8, 6.55], [0.0, 5.63, 6.55], [0.0, 3.22, 6.55], [3.94, 8.04, 6.55], [1.97, 7.24, 7.69], [1.97, 2.41, 7.69], [1.97, 0.0, 7.69], [1.97, 4.83, 7.69], [0.0, 4.02, 8.83], [3.94, 8.85, 8.83], [0.0, 6.44, 8.83], [0.0, 1.61, 8.83], [1.97, 0.8, 9.97], [1.97, 5.63, 9.97], [1.97, 3.22, 9.97], [1.97, 8.04, 9.97], [0.0, 7.24, 11.1], [0.0, 2.41, 11.1], [0.0, 0.0, 11.1], [0.0, 4.83, 11.1], [1.97, 4.02, 12.24], [1.97, 8.85, 12.24], [1.97, 6.44, 12.24], [1.97, 1.61, 12.24], [0.0, 0.8, 13.38], [0.0, 5.63, 13.38], [0.0, 3.22, 13.38], [0.0, 8.04, 13.38], [1.97, 7.24, 14.52], [1.97, 2.41, 14.52], [1.97, 0.0, 14.52], [1.97, 4.83, 14.52], [0.0, 4.02, 15.65], [0.0, 8.85, 15.65], [0.0, 6.44, 15.65], [0.0, 1.61, 15.65], [1.97, 0.8, 16.79], [1.97, 5.63, 16.79], [1.97, 3.22, 16.79], [1.97, 8.04, 16.79], [0.0, 7.24, 17.93], [0.0, 2.41, 17.93], [0.0, 0.0, 17.93], [0.0, 4.83, 17.93], [1.99, 7.18, 31.85], [0.01, 5.52, 31.13], [1.99, 3.6, 30.33], [1.98, 6.36, 29.37], [0.02, 4.35, 28.57], [0.02, 7.18, 27.73], [1.99, 5.14, 26.88], [1.99, 7.95, 26.01], [0.02, 5.94, 25.16], [1.99, 3.88, 24.34], [1.99, 6.71, 23.51], [0.02, 4.66, 22.69], [0.02, 7.75, 21.88], [1.99, 5.3, 21.13], [0.02, 3.43, 20.14], [0.02, 6.18, 19.88], [0.02, 2.36, 31.85], [1.98, 0.69, 31.13], [0.02, 8.43, 30.33], [0.01, 1.54, 29.37], [1.99, 9.17, 28.57], [1.99, 2.36, 27.73], [0.02, 0.31, 26.88], [0.02, 3.12, 26.01], [1.99, 1.11, 25.16], [0.01, 8.77, 24.35], [0.02, 1.86, 23.42], [1.99, 9.51, 22.54], [1.99, 2.53, 21.73], [0.01, 0.57, 20.65], [1.99, 8.26, 19.73], [1.98, 1.53, 19.06]], "relaxed_positions_A": [[0.0, 0.8, 6.55], [0.0, 5.63, 6.55], [0.0, 3.22, 6.55], [3.94, 8.04, 6.55], [1.97, 7.24, 7.69], [1.97, 2.41, 7.69], [1.97, 0.0, 7.69], [1.97, 4.83, 7.69], [0.0, 4.02, 8.83], [3.94, 8.85, 8.83], [0.0, 6.44, 8.83], [0.0, 1.61, 8.83], [1.97, 0.8, 9.97], [1.97, 5.63, 9.97], [1.97, 3.22, 9.97], [1.97, 8.04, 9.97], [0.0, 7.24, 11.1], [0.0, 2.41, 11.1], [0.0, 0.0, 11.1], [0.0, 4.83, 11.1], [1.97, 4.02, 12.24], [1.97, 8.85, 12.24], [1.97, 6.44, 12.24], [1.97, 1.61, 12.24], [0.0, 0.8, 13.39], [0.0, 5.62, 13.35], [0.0, 3.21, 13.37], [-0.0, 8.05, 13.39], [1.97, 7.25, 14.5], [1.97, 2.43, 14.55], [1.97, 0.01, 14.53], [1.97, 4.83, 14.5], [0.0, 4.01, 15.61], [0.0, 8.87, 15.7], [-0.0, 6.43, 15.58], [0.0, 1.6, 15.65], [1.97, 0.8, 16.81], [1.97, 5.74, 16.84], [1.97, 3.26, 16.9], [1.97, 8.1, 16.84], [-0.0, 7.23, 17.75], [0.0, 2.41, 17.93], [0.0, -0.05, 18.12], [-0.0, 4.78, 17.73], [1.98, 7.07, 31.92], [0.0, 5.4, 31.2], [1.98, 3.48, 30.41], [1.98, 6.25, 29.44], [0.01, 4.23, 28.64], [0.01, 7.07, 27.8], [1.98, 5.02, 26.96], [1.98, 7.83, 26.08], [0.01, 5.82, 25.24], [1.98, 3.79, 24.4], [1.98, 6.63, 23.56], [0.01, 4.59, 22.73], [0.01, 7.63, 21.87], [1.98, 5.33, 21.13], [0.01, 3.41, 20.1], [0.01, 6.15, 19.72], [0.01, 2.24, 31.92], [1.98, 0.58, 31.2], [0.01, 8.31, 30.41], [0.0, 1.42, 29.44], [1.98, 9.06, 28.64], [1.98, 2.24, 27.8], [0.01, 0.2, 26.96], [0.01, 3.01, 26.08], [1.98, 1.0, 25.24], [0.01, 8.65, 24.4], [0.01, 1.78, 23.48], [1.98, 9.44, 22.62], [1.98, 2.54, 21.78], [0.01, 0.58, 20.81], [1.98, 8.19, 19.73], [1.97, 1.56, 19.12]], "largest_force_eV_per_A": 0.05}, "run_times": ["structure search with the learned potential PET-MAD and D3 (76 atoms): 154 s on 16 vCPUs (Intel Xeon).", "r²SCAN+rVV10 relaxation of a slab in our DFT code, 5 runs (32 to 76 atoms): 28 to 797 s each on 16 vCPUs (AMD EPYC, Intel Xeon).", "r²SCAN+rVV10 single point of a slab in our DFT code, 5 runs (32 to 76 atoms): 29 to 488 s each on 16 vCPUs (AMD EPYC, Intel Xeon)."]}